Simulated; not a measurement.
{"formula": "PdAg7", "space_group": "Fm-3m", "property": "Bader charges", "method": {"name": "r²SCAN, with Bader's analysis of the density", "program": "our DFT code", "known_error": "In our tests on over 100 crystals, our DFT code's and VASP's mean charges of an element differed by 0.01 e in the median, and by about 0.3 e at most, in perchlorates, where our DFT code's match a calculation with all the electrons."}, "notes": ["A Bader charge is not an oxidation state: in a salt it's usually smaller, and in an alloy it also counts how the atoms share the space.", "Our own script averages the atoms' charges, and gives any maximum of the density on a bond between two like atoms of a non-metal or metalloid to those atoms.", "Electrons between the atoms, as in an electride, count as an atom's unless the density has a maximum there."], "values": {"mean_charges_e": {"Pd": -0.24, "Ag": 0.03}, "mean_basin_volumes_Å3": {"Pd": 17.7, "Ag": 16.8}}, "structure": {"cell": {"a": 8.15}, "sites": [["Pd", "4a", 0, 0, 0], ["Ag", "4b", 0.5, 0.5, 0.5], ["Ag", "24d", 0, 0.25, 0.25]], "relaxed_in": "r²SCAN", "starting_structure": "a calculated one from the Alexandria database"}, "ground_state": {"method": "r²SCAN", "program": "our DFT code", "energy_above_hull_meV_per_atom": 0, "magnetic_order": "none"}, "run_times": {"this_property": ["Our DFT code, r²SCAN single point with Bader charges (8 atoms, 9×9×9 k-mesh): 12 s on 4 vCPUs (AMD EPYC)."]}}